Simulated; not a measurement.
{"formula": "Sr(OH)I", "space_group": "C2/m", "property": "refractive index and optical absorption", "method": {"name": "r²SCAN by independent particles, moved to HSE06's gap, without excitons, local fields, phonons or spin–orbit coupling", "program": "dft", "known_error": "In our tests on 54 crystals with direct gaps over 1.2 eV, it missed the refractive index measured below the gap by 3% on average, while Abbe numbers were about a quarter too high, and absorption near the edge was often only half the measured."}, "notes": ["If p, d or f levels of I form a band edge, spin–orbit coupling mixes them, which can shrink the spread between polarisations.", "The remaining notes are on the crystal's structure and ground state.", "The gap in r²SCAN is typically 20 to 30% too narrow, by our tests.", "With spin–orbit coupling a gap in r²SCAN is usually too narrow, so it needn't be nearer the real one than the gap without."], "caution": "Some of these results are doubtful; see the notes after them.", "values": {"refractive_index_at_long_wavelengths": 1.8, "electronic_permittivity": 3.25, "refractive_index_at_589_nm": 1.84, "refractive_index_at_589_nm_by_polarisation": {"at 10° from c": 1.83, "along b": 1.84, "nearly perpendicular to the bc plane": 1.86}, "birefringence_at_long_wavelengths": 0.022, "birefringence_at_589_nm": 0.024, "abbe_number": 29, "onset_of_direct_absorption_at_1_per_μm_eV": 5.1, "onset_above_band_gap_eV": 0.17, "onset_of_direct_absorption_at_10_per_μm_eV": 5.83, "direct_absorption_at_589_nm_per_μm": 0, "efficiency_of_an_ideal_solar_cell_0.5_μm_thick_by_direct_absorption_percent": 0.0}, "structure": {"cell": {"a": 12.159, "b": 4.409, "c": 7.538, "beta": 108.22}, "sites": [["Sr", "4i", 0.2014, 0, 0.2819], ["O", "4i", 0.3396, 0, 0.6027], ["H", "4i", 0.4206, 0, 0.6127], ["I", "4i", 0.1007, 0, 0.8052]], "relaxed_in": "r²SCAN", "starting_structure": "a calculated one from the Open Quantum Materials Database"}, "ground_state": {"method": "r²SCAN", "program": "dft", "energy_above_hull_meV_per_atom": 0, "magnetic_order": "none"}, "notes_on_the_results": {"notes": ["Every transition is moved up by 0.44 eV, which makes the least direct gap 5.02 eV, as in HSE06. The band gap in HSE06 is 4.93 eV, and without phonons nothing is absorbed between the two.", "The transition across r²SCAN's least direct gap, at Γ, is allowed: its Kane energy 2|p|²/m is 3.23 eV, as a mean over polarisations.", "Some polarisation reaches 1 per μm at 5.03 eV, and at 5.60 eV all of them do, a spread of 0.57 eV. The first polarisation lies along b and the last at 14° from a, 90° apart.", "Up to 12 eV, the mean ε₂, smoothed by 0.1 eV, has a peak of 6.6 at 7.7 eV.", "Spin–orbit coupling, which is left out, narrows the least direct gap by 0.24 eV, and may move the onsets by as much.", "The onsets share the error of HSE06's gap. In our tests on crystals other than halides to which it gave 4 to 6 eV, HSE06 missed 14 measured band gaps by 0.4 eV on average, nearly always too narrow, and 28 edges of absorption by as much, either way."]}, "run_times": {"this_property": ["HSE06 single point with band energies (8 atoms, 30 k-points, bands at 3 k-points): 12 s on 16 vCPUs (Intel Xeon).", "r²SCAN single point with independent-particle optics (8 atoms, 100 k-points, 80 bands, k·p interpolation between the k-points): 63 s on 4 vCPUs (Intel Xeon).", "r²SCAN single point with independent-particle optics (8 atoms, 100 k-points, 1 k-point for the optics, 31 empty bands): 18 s on 4 vCPUs (Intel Xeon).", "Together these used 8.6 vCPU-minutes."]}}